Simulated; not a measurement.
{"formula": "C7H6BrN5", "space_group": "P-1", "property": "orbital make-up of the electronic states", "method": {"name": "r²SCAN+rVV10, with Löwdin's projections of the states", "program": "our DFT code", "known_error": "In our tests on 61 crystals, our DFT code and VASP agreed within 0.05 eV on a centre and 1 point on a share nine times in ten, but another choice of orbitals often changes a share by 10 to 60% of itself, and typically moves a centre by 0.1 eV, or by 0.3 for an early metal's d and 0.7 for a metal's p."}, "notes": ["Our DFT code projects the states on free atoms' orbitals, made orthogonal by Löwdin's method, and our own script averages over energy, so counts and shares are approximate.", "A shell's centre is the mean energy of the middle 80% of its filled states, over all its element's atoms, and its marks are the means around their 10% and 90% points. Its count includes its share of the bonds, so a formally empty shell has one too.", "What a shell has below the lowest energy that is counted, as in the 2s bands of N, O and F, is left out, so its count can be short.", "Energies are from the valence-band top, and states are counted down to −12 eV. A shell may have gaps between its marks, so its centre is a mean and needn't be a level. Weight in a distant band can pull a mark far out, and the centre too.", "The shares of the highest filled and the lowest empty state are means over any states that are degenerate with them. Those within 0.3 eV can differ, since a flatter band nearby can outweigh that state.", "The rest of the states lies in shells that aren't named, such as most elements' outer s, or in no orbital, as between the atoms.", "These states are calculated without spin–orbit coupling, which would split Br 4p.", "The remaining notes are on the crystal's structure and ground state.", "In a crystal of molecules, the gap in r²SCAN+rVV10 was typically 35 to 45% narrower than by G₀W₀ in our tests."], "structure": {"cell": {"a": 8.058, "b": 9.825, "c": 11.307, "alpha": 108.33, "beta": 99.3, "gamma": 93.35}, "sites": [["C", "2i", 0.0074, 0.2793, 0.4344], ["C", "2i", 0.2058, 0.9419, 0.0263], ["C", "2i", 0.2122, 0.3975, 0.8765], ["C", "2i", 0.2547, 0.0004, 0.5424], ["C", "2i", 0.2559, 0.0058, 0.1562], ["C", "2i", 0.2638, 0.0041, 0.9436], ["C", "2i", 0.3677, 0.1314, 0.1993], ["C", "2i", 0.3719, 0.6483, 0.3288], ["C", "2i", 0.384, 0.1251, 0.5907], ["C", "2i", 0.4103, 0.7102, 0.2407], ["C", "2i", 0.4222, 0.1869, 0.111], ["C", "2i", 0.457, 0.6827, 0.8458], ["C", "2i", 0.4641, 0.1738, 0.7179], ["C", "2i", 0.4597, 0.7005, 0.4535], ["H", "2i", 0.0793, 0.6644, 0.6125], ["H", "2i", 0.0845, 0.3534, 0.5214], ["H", "2i", 0.0886, 0.223, 0.3712], ["H", "2i", 0.1301, 0.3242, 0.7916], ["H", "2i", 0.1371, 0.4524, 0.9454], ["H", "2i", 0.2109, 0.9619, 0.2236], ["H", "2i", 0.2243, 0.9557, 0.8414], ["H", "2i", 0.3031, 0.3403, 0.9189], ["H", "2i", 0.3464, 0.6699, 0.1423], ["H", "2i", 0.4104, 0.1837, 0.3002], ["H", "2i", 0.4295, 0.1234, 0.7844], ["H", "2i", 0.431, 0.6521, 0.5232], ["N", "2i", 0.0625, 0.8378, 0.4168], ["N", "2i", 0.0908, 0.8259, 0.5315], ["N", "2i", 0.1662, 0.9482, 0.4219], ["N", "2i", 0.2086, 0.9242, 0.6133], ["N", "2i", 0.2726, 0.5111, 0.723], ["N", "2i", 0.3023, 0.5048, 0.8396], ["N", "2i", 0.3706, 0.6233, 0.7251], ["N", "2i", 0.3704, 0.125, 0.9854], ["N", "2i", 0.4157, 0.6088, 0.9198], ["N", "2i", 0.4206, 0.1876, 0.507], ["Br", "2i", 0.0535, 0.7696, 0.9583], ["Br", "2i", 0.1987, 0.4922, 0.2818]], "relaxed_in": "r²SCAN+rVV10", "starting_structure": "a measured one from the Crystallography Open Database"}, "values": {"filled_shells": {"C 2p": {"electrons_per_atom": 2.7, "centre_eV": -5.1, "lower_mark_eV": -9.8, "upper_mark_eV": -1.2}, "H 1s": {"electrons_per_atom": 0.7, "centre_eV": -5.61, "lower_mark_eV": -9.8, "upper_mark_eV": -3.1}, "N 2p": {"electrons_per_atom": 3.2, "centre_eV": -4.18, "lower_mark_eV": -10.0, "upper_mark_eV": -1.0}, "Br 4p": {"electrons_per_atom": 5.0, "centre_eV": -2.31, "lower_mark_eV": -5.6, "upper_mark_eV": -0.7}}, "shares_within_0.3_eV_of_the_valence_band_top_percent": {"C 2p": 53, "Br 4p": 25, "N 2p": 20, "H 1s": 1, "the rest": 1}, "shares_within_0.3_eV_of_the_conduction_band_bottom_percent": {"C 2p": 55, "N 2p": 37, "Br 4p": 2, "H 1s": 1, "the rest": 5}, "shares_of_the_highest_filled_state_percent": {"C 2p": 53, "Br 4p": 34, "N 2p": 12, "the rest": 1}, "shares_of_the_lowest_empty_state_percent": {"C 2p": 54, "N 2p": 38, "H 1s": 2, "Br 4p": 2, "the rest": 5}}, "ground_state": {"method": "r²SCAN+rVV10", "program": "our DFT code", "energy_above_hull_meV_per_atom": 347, "magnetic_order": "none"}, "notes_on_the_results": {"notes": ["The remaining notes are on the crystal's structure and ground state.", "Its volume ends 6% smaller than in the measured structure from which it began. The calculation leaves out thermal and zero-point expansion."]}, "run_times": {"this_property": ["Our DFT code, r²SCAN+rVV10 single point with density of states (76 atoms, 36 k-points, 252-point k-mesh for the density of states): 3.4 min on 16 vCPUs (AMD EPYC)."]}}